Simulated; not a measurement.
{"formula": "La2Zn5Si", "space_group": "Cmcm", "property": "electric field gradients and quadrupole couplings", "method": {"name": "r²SCAN", "program": "dft", "known_error": "In our tests on 74 crystals, 83 quadrupole couplings of various elements lay typically 10% from the measured ones, and within 25% four times in five, though small ones can be far off."}, "notes": ["The gradients are for atoms at rest. Vzz is the tensor's principal value of largest size. A coupling is the size of eQVzz/h, for the isotope's tabulated quadrupole moment Q (Stone, IAEA, INDC(NDS)-0833, 2021). A site's number counts its element's sites in the structure's order."], "caution": "Some of these results are doubtful; see the notes after them.", "values": {"sites": {"La1": {"Vzz_1e21_V_per_m2": -6.53, "asymmetry": 0.76, "Vzz_axis": "at 47° to its shortest bond (to Zn)", "isotope": "139La", "quadrupole_coupling_size_MHz": 32.5, "highest_NQR_line_MHz": 6.54}, "La2": {"Vzz_1e21_V_per_m2": -4.47, "asymmetry": 0.29, "Vzz_axis": "along a", "isotope": "139La", "quadrupole_coupling_size_MHz": 22.3, "highest_NQR_line_MHz": 4.73}, "Zn1": {"Vzz_1e21_V_per_m2": 3.69, "asymmetry": 0.31, "isotope": "67Zn", "quadrupole_coupling_size_MHz": 10.9, "highest_NQR_line_MHz": 3.21}, "Zn2": {"Vzz_1e21_V_per_m2": -3.1, "asymmetry": 0.89, "isotope": "67Zn", "quadrupole_coupling_size_MHz": 9.15, "highest_NQR_line_MHz": 2.46}, "Zn3": {"Vzz_1e21_V_per_m2": 2.57, "asymmetry": 0.11, "isotope": "67Zn", "quadrupole_coupling_size_MHz": 7.59, "highest_NQR_line_MHz": 2.27}, "Si": {"Vzz_1e21_V_per_m2": -1.61, "asymmetry": 0.13}}}, "structure": {"cell": {"a": 4.499, "b": 16.234, "c": 8.849}, "sites": [["La", "4a", 0, 0, 0], ["La", "4c", 0, 0.2071, 0.25], ["Zn", "4c", 0, 0.4074, 0.25], ["Zn", "8f", 0, 0.1843, 0.6075], ["Zn", "8f", 0, 0.3497, 0.5201], ["Si", "4c", 0, 0.5597, 0.25]], "relaxed_in": "r²SCAN", "starting_structure": "a calculated one from the Alexandria database"}, "ground_state": {"method": "r²SCAN", "program": "dft", "energy_above_hull_meV_per_atom": 3, "magnetic_order": "none"}, "notes_on_the_results": {"notes": ["At Zn1, Zn2, Zn3 and Si, a coarser mesh of k-points may change the gradient by up to a quarter, or by 0.04 × 10²¹ V/m² where it is small.", "Where the asymmetry is near 1, Vzz's sign and axis say little."]}, "run_times": {"this_property": ["r²SCAN single point with electric field gradients, 2 runs (16 atoms): 18 s (270 k-points) and 33 s (600 k-points) on 16 vCPUs (AMD EPYC)."]}}